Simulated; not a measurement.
{"formula": "AgPd2Se4", "space_group": "Fd-3m", "property": "relaxed structure and formation energy", "method": {"name": "r²SCAN", "program": "dft", "known_error": "On compounds other than oxides and halides in our tests, it missed measured formation enthalpies by 0.06 eV per atom and volumes by 1.6% on average. Its competing phases and elements may have used any of our builds. Put on one zero, their energies agreed within 0.13 meV per atom in nine of ten, but about one magnetic run in fifty ended in another state."}, "notes": ["A learned potential took the relaxation's first steps, and DFT finished it. No distortion of lower symmetry was looked for, except any that an order of spins or orbitals brings, so the crystal may be unstable against one.", "The hull is built from a list of measured and predicted phases of these elements, in the same method. Most of those were relaxed by a learned potential and then loosely by DFT, which in a few left the potential's cell as it was.", "In our tests the cohesive energies of 22 transition metals missed by 0.4 eV per atom on average, and a compound carries its elements' errors in proportion.", "The states at the Fermi level are averaged over about 0.1 eV.", "The formation energy is relative to fcc Ag, fcc Pd (ferromagnetic in r²SCAN, unlike the real metal; the moments lower that metal by about 10 meV per Pd atom) and trigonal Se.", "Our list of phases has no other structure of this formula, so none was compared."], "structure": {"origin_choice": 2, "cell": {"a": 10.755}, "sites": [["Ag", "8a", 0.125, 0.125, 0.125], ["Pd", "16d", 0.5, 0.5, 0.5], ["Se", "32e", 0.2646, 0.2646, 0.2646]], "relaxed_in": "r²SCAN", "before_relaxation": {"source": "a calculated one from the Alexandria database", "space_group": "Fd-3m", "origin_choice": 2, "cell": {"a": 10.855}, "sites": [["Ag", "8a", 0.125, 0.125, 0.125], ["Pd", "16d", 0.5, 0.5, 0.5], ["Se", "32e", 0.2652, 0.2652, 0.2652]]}}, "values": {"formation_energy_eV_per_atom": -0.269, "energy_above_hull_meV_per_atom": 27, "cohesive_energy_eV_per_atom": 3.3, "band_gap_eV": 0.0, "states_at_fermi_level_per_eV_per_atom": 0.55, "unenhanced_sommerfeld_coefficient_mJ_per_K2_per_mol_of_atoms": 1.3, "density_g_per_cm3": 6.8, "volume_Å3_per_atom": 22.21, "magnetic_order": "none", "dimensions_of_bonding": 3, "is_polar": false, "nearest_neighbours_Å": {"Pd–Se": 2.54, "Ag–Se": 2.6}, "neighbours": {"Ag": "4 Se at 2.60 Å [AgSe₄ tetrahedron]", "Pd": "6 Se at 2.54 Å [PdSe₆ octahedron, angles 83 to 97°]", "Se": "3 Pd at 2.54 Å and 1 Ag at 2.60 Å"}, "shortest_distances_of_other_pairs_Å": {"Pd–Pd": 3.8}, "lowest_mixture_of_other_formulas": [{"formula": "PdSe2", "space_group": "Pbca", "share_of_atoms": 0.643, "formation_energy_eV_per_atom": -0.325, "structure_is_from": "the Materials Project"}, {"formula": "Ag2Pd3Se4", "space_group": "P2_1/c", "share_of_atoms": 0.214, "formation_energy_eV_per_atom": -0.317, "structure_is_from": "our own calculations"}, {"formula": "Ag2Se", "space_group": "P2_12_12_1", "share_of_atoms": 0.143, "formation_energy_eV_per_atom": -0.132, "structure_is_from": "the Materials Project"}], "energy_above_that_mixture_meV_per_atom": 27}, "notes_on_the_results": {"notes": ["Through its 4 Se, Ag shares corners with 12 Pd. Through its 6 Se, Pd shares edges with 6 Pd, and corners with 6 Ag.", "No lower state came from starting with parallel or opposed spins. The first, coarse run had moments, which died in the relaxation."]}, "run_times": {"relaxation_and_ground_state": ["The learned potential PET-MAD, first guess at the structure, which DFT may not use (14 atoms): 13 s on 4 vCPUs (Intel Xeon).", "r²SCAN single point, 7 runs (14 atoms): from 8 s (5×5×5 k-mesh, light settings) to 17 s (5×5×5 k-mesh, spin-polarised, light settings) on 4 vCPUs (AMD EPYC), summing to 86 s.", "r²SCAN single point, 3 runs (spin-polarised, light settings): from 10 s (14 atoms, 5×5×5 k-mesh) to 30 s (28 atoms, 64 k-points) on 16 vCPUs (AMD EPYC), summing to 66 s.", "r²SCAN relaxation, 2 runs (14 atoms, 5×5×5 k-mesh, spin-polarised, 5 steps): 10 to 14 s each on 16 vCPUs (AMD EPYC).", "r²SCAN single point with band energies (14 atoms, 5×5×5 k-mesh, bands at 47 k-points): 11 s on 16 vCPUs (AMD EPYC).", "Together these used 34 vCPU-minutes."]}}